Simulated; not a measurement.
{"formula": "Sc3P", "space_group": "Pnma", "property": "Raman spectrum", "method": {"name": "harmonic modes at Γ, from force constants by perturbation theory in r²SCAN", "program": "The DFT code, with our own scripts for the modes and their symmetries", "known_error": "In our tests on 8 metals, half of 23 measured Raman lines were met within 2.1%, but three were 13 to 15% off."}, "notes": ["Only a few kinds of bond are examined in naming a mode's motion, so it may also stretch others.", "The lines' areas aren't calculated.", "The k-points can move a metal's low modes far: in our tests a denser mesh raised one by half in one metal, and made a large imaginary one real in another."], "caution": "Some of these results are doubtful; see the notes after them.", "structure": {"cell": {"a": 6.788, "b": 8.436, "c": 5.767}, "sites": [["Sc", "4c", 0.0268, 0.25, 0.1419], ["Sc", "8d", 0.1752, 0.0505, 0.6503], ["P", "4c", 0.3734, 0.25, 0.9279]], "relaxed_in": "r²SCAN", "starting_structure": "a calculated one from the Materials Project"}, "values": {"lines_allowed_by_symmetry": 24, "strongest_line_cm-1": null, "strongest_line_percent_of_area": null, "strongest_line_efficiency_1e-9_per_cm_per_sr": null, "total_efficiency_1e-9_per_cm_per_sr": null, "lines": [{"frequency_cm-1": 100, "symmetry": "B1g", "kinetic_energy_and_motion": "Sc 100%"}, {"frequency_cm-1": 109, "symmetry": "B3g", "kinetic_energy_and_motion": "Sc 97%"}, {"frequency_cm-1": 112, "symmetry": "Ag", "kinetic_energy_and_motion": "Sc 95%"}, {"frequency_cm-1": 135, "symmetry": "B2g", "kinetic_energy_and_motion": "Sc 97%"}, {"frequency_cm-1": 147, "symmetry": "B1g", "kinetic_energy_and_motion": "Sc 86%"}, {"frequency_cm-1": 152, "symmetry": "B2g", "kinetic_energy_and_motion": "Sc 62%, P 38%"}, {"frequency_cm-1": 155, "symmetry": "Ag", "kinetic_energy_and_motion": "Sc 91%"}, {"frequency_cm-1": 170, "symmetry": "B3g", "kinetic_energy_and_motion": "Sc 78%, P 22%"}, {"frequency_cm-1": 172, "symmetry": "Ag", "kinetic_energy_and_motion": "Sc 74%, P 26%"}, {"frequency_cm-1": 177, "symmetry": "B2g", "kinetic_energy_and_motion": "Sc 85%"}, {"frequency_cm-1": 188, "symmetry": "B3g", "kinetic_energy_and_motion": "Sc 85%, P 15%"}, {"frequency_cm-1": 198, "symmetry": "Ag", "kinetic_energy_and_motion": "Sc 58%, P 42%"}, {"frequency_cm-1": 205, "symmetry": "B1g", "kinetic_energy_and_motion": "Sc 91%"}, {"frequency_cm-1": 207, "symmetry": "B2g", "kinetic_energy_and_motion": "Sc 97%"}, {"frequency_cm-1": 225, "symmetry": "Ag", "kinetic_energy_and_motion": "Sc 100%"}, {"frequency_cm-1": 233, "symmetry": "B1g", "kinetic_energy_and_motion": "Sc 95%"}, {"frequency_cm-1": 237, "symmetry": "B3g", "kinetic_energy_and_motion": "Sc 94%"}, {"frequency_cm-1": 263, "symmetry": "B1g", "kinetic_energy_and_motion": "P 71%, Sc 29%; stretches Sc–P"}, {"frequency_cm-1": 267, "symmetry": "B2g", "kinetic_energy_and_motion": "Sc 95%"}, {"frequency_cm-1": 279, "symmetry": "Ag", "kinetic_energy_and_motion": "P 56%, Sc 44%; stretches Sc–P"}, {"frequency_cm-1": 287, "symmetry": "B2g", "kinetic_energy_and_motion": "P 57%, Sc 43%; stretches Sc–P"}, {"frequency_cm-1": 297, "symmetry": "B3g", "kinetic_energy_and_motion": "P 54%, Sc 46%; stretches Sc–P"}, {"frequency_cm-1": 326, "symmetry": "B2g", "kinetic_energy_and_motion": "P 78%, Sc 22%; stretches Sc–P"}, {"frequency_cm-1": 332, "symmetry": "Ag", "kinetic_energy_and_motion": "P 62%, Sc 38%; stretches Sc–P"}], "optical_modes_by_where_symmetry_allows_them": {"Raman": "7Ag + 5B1g + 7B2g + 5B3g", "infrared": "6B1u + 4B2u + 6B3u", "neither Raman nor infrared": "5Au"}}, "ground_state": {"method": "r²SCAN", "program": "dft", "energy_above_hull_meV_per_atom": 0, "magnetic_order": "none"}, "notes_on_the_results": {"notes": ["In r²SCAN the crystal has no gap, so any laser would be in resonance.", "A separate calculation of its harmonic spectrum, by frozen waves, found no imaginary mode at its own wavevectors."]}, "run_times": {"this_property": ["r²SCAN DFPT Γ-point phonons with their ground state (16 atoms, 280 k-points): 36 min on 16 vCPUs (Intel Xeon)."]}}